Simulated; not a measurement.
{"formula": "C15H14N2", "space_group": "Fdd2", "property": "refractive index and optical absorption", "method": {"name": "r²SCAN+rVV10 by independent particles, moved to HSE06's gap, without excitons, local fields, phonons or spin–orbit coupling", "program": "dft", "known_error": "In our tests on three crystals of molecules or rare-gas atoms the refractive index was 6 to 9% too high, partly because their relaxed cells are denser than the measured ones."}, "notes": ["Local fields, which are strong in a molecule or a molecular ion, would lower the index most along its bonds, and can halve the birefringence.", "The onsets rest on HSE06's gap, which is too narrow in such crystals, and leave out excitons, which lower a real edge and so take back much of that error, or reverse it. In our two tests, that gap lay 0.3 and 0.4 eV above the measured edge of absorption.", "Coordinates of k are in the reciprocal axes of the conventional cell.", "The remaining notes are on the crystal's structure and ground state.", "In a crystal of molecules, the gap in r²SCAN+rVV10 was typically 35 to 45% narrower than by G₀W₀ in our tests."], "structure": {"cell": {"a": 9.17, "b": 15.884, "c": 15.057}, "sites": [["C", "8a", 0, 0, 0], ["C", "8a", 0, 0, 0.0941], ["C", "8a", 0, 0, 0.2804], ["C", "8a", 0, 0, 0.3777], ["C", "8a", 0, 0, 0.5663], ["C", "16b", 0.016, 0.4241, 0.6408], ["C", "16b", 0.0176, 0.4247, 0.7326], ["C", "16b", 0.0995, 0.451, 0.9259], ["C", "16b", 0.1022, 0.4518, 0.0177], ["C", "16b", 0.1222, 0.4653, 0.2055], ["H", "16b", 0.0267, 0.3653, 0.6051], ["H", "16b", 0.0302, 0.3657, 0.7678], ["H", "16b", 0.0249, 0.2401, 0.9299], ["H", "16b", 0.0679, 0.1637, 0.8025], ["H", "16b", 0.0716, 0.163, 0.6403], ["H", "16b", 0.1121, 0.4832, 0.275], ["H", "16b", 0.1232, 0.1464, 0.9512], ["N", "8a", 0, 0, 0.6569], ["N", "8a", 0, 0, 0.9231]], "relaxed_in": "r²SCAN+rVV10", "starting_structure": "a measured one from the Crystallography Open Database"}, "values": {"refractive_index_at_long_wavelengths": 1.9, "electronic_permittivity": 3.72, "refractive_index_at_589_nm": 2.05, "refractive_index_at_589_nm_by_polarisation": {"along a": 1.67, "along b": 1.79, "along c": 2.67}, "birefringence_at_long_wavelengths": 0.689, "birefringence_at_589_nm": 1.002, "abbe_number": 5.6, "onset_of_direct_absorption_at_1_per_μm_eV": 3.0, "onset_above_band_gap_eV": 0.06, "onset_of_direct_absorption_at_10_per_μm_eV": 3.03, "direct_absorption_at_589_nm_per_μm": 0, "efficiency_of_an_ideal_solar_cell_0.5_μm_thick_by_direct_absorption_percent": 3.0}, "ground_state": {"method": "r²SCAN+rVV10", "program": "dft", "energy_above_hull_meV_per_atom": 178, "magnetic_order": "none"}, "notes_on_the_results": {"notes": ["Every transition is moved up by 0.71 eV, which makes the least direct gap 3.00 eV, as in HSE06. The band gap in HSE06 is 2.94 eV, and without phonons nothing is absorbed between the two.", "The transition across r²SCAN+rVV10's least direct gap, at a point near k = (0, 0, 0.55), is forbidden or nearly so: its Kane energy 2|p|²/m is under 0.01 eV. The first transition at that point whose mean Kane energy is 1 eV or more lies 0.08 eV higher. But absorption is strong just above that gap, so the transition across the least direct gap doesn't describe the edge.", "The polarisations' onsets lie close together: their spread, from where one reaches 1 per μm to where all do, is 0.08 eV.", "Up to 10 eV, the mean ε₂, smoothed by 0.1 eV, has 6 peaks, of which the lowest in energy and the most prominent are 10 at 3.1 eV, 5.9 at 4.9 eV, 4.2 at 6.1 eV and 2.1 at 8.9 eV.", "The mean indices, the absorption, its onsets and the efficiency are from n and k averaged over the three principal polarisations, whose permittivities are the eigenvalues of the complex tensor. The electronic permittivity is the mean of those eigenvalues in the static limit, and so needn't be the mean index squared.", "Sunlight (AM1.5G) offers 2.2 mA/cm² above the band gap of 2.94 eV, of which a film 500 nm thick on a mirror, with no reflection at its front, absorbs 1.3 by direct transitions. With only the radiative loss of a perfect absorber with that gap, a film's efficiency would be 3.0%.", "At photon energies where a polarisation has a negative ε₁ and an ε₂ under 0.05, it reflects light and hardly absorbs it, so its k counts as zero in the absorption, the onsets and the efficiency. That holds for a uniform film, and for these smeared lines, which have no far tails. Lines with tails could absorb much of that light, and so could a film of very fine grains, unless all three ε₁ are negative. Counting that k would raise the efficiency from 3.0 to 4.3%.", "The remaining notes are on the crystal's structure and ground state.", "Its volume ends 7% smaller than in the measured structure from which it began. The calculation leaves out thermal and zero-point expansion."]}, "run_times": {"this_property": ["HSE06 single point with band energies (62 atoms, 3×3×3 k-mesh, bands at 7 k-points): 58 s on 16 vCPUs (AMD EPYC).", "r²SCAN+rVV10 single point with independent-particle optics (62 atoms, 32 k-points, 224 bands, k·p interpolation between the k-points): 25 s on 16 vCPUs (AMD EPYC).", "r²SCAN+rVV10 single point with independent-particle optics (62 atoms, 32 k-points, 1 k-point for the optics, 79 empty bands): 26 s on 16 vCPUs (AMD EPYC).", "Together these used 29 vCPU-minutes."]}}